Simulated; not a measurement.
{"series": "Guests in Os, on the host's site", "what_changes": "the guest", "about": "These values are gathered from the members' own records, and the series may have further members that aren't given here. A pair of members is compared in the methods that have both. The methods disagree on it if two put it in opposite orders, each by more than any stated margin, and it's otherwise too close to tell if one is within that margin. Signs are counted likewise. A percentage is null where the mean size is within the margin. Agreement between methods doesn't show that they're right.", "quantities": [{"quantity": "the solution energy from the guest's element, with the replaced atom going to its own pure element, in eV", "methods_and_checks": ["Calculated in the DFT code at 0 K, at r²SCAN's structures, which began from a learned potential's search. The other methods are single points. These solution energies haven't been checked against measurements."], "members": [{"member": "Li", "r²SCAN": 1.28, "PBEsol": 1.4, "RPBE": 1.22, "optB86b-vdW": 1.28}, {"member": "Be", "r²SCAN": 1.01, "PBEsol": 1.04, "RPBE": 0.9, "optB86b-vdW": 1.01}, {"member": "Na", "r²SCAN": 3.6, "PBEsol": 3.85, "RPBE": 3.73, "optB86b-vdW": 3.57}, {"member": "Mg", "r²SCAN": 1.09, "PBEsol": 1.25, "RPBE": 1.11, "optB86b-vdW": 1.08}, {"member": "Al", "r²SCAN": -0.16, "PBEsol": -0.01, "RPBE": -0.1, "optB86b-vdW": -0.06}, {"member": "Si", "r²SCAN": 0.54, "PBEsol": 0.39, "RPBE": 0.52, "optB86b-vdW": 0.59}, {"member": "K", "r²SCAN": 8.0, "PBEsol": 7.85, "RPBE": 8.02, "optB86b-vdW": 7.43}, {"member": "Ca", "r²SCAN": 3.33, "PBEsol": 3.32, "RPBE": 3.39, "optB86b-vdW": 2.98}, {"member": "Sc", "r²SCAN": -0.11, "PBEsol": 0.01, "RPBE": 0.03, "optB86b-vdW": -0.19}, {"member": "Ti", "r²SCAN": -1.18, "PBEsol": -1.05, "RPBE": -1.03, "optB86b-vdW": -1.15}, {"member": "V", "r²SCAN": -0.9, "PBEsol": -0.81, "RPBE": -0.83, "optB86b-vdW": -0.86}, {"member": "Cr", "r²SCAN": 0.07, "PBEsol": -0.22, "RPBE": -0.21, "optB86b-vdW": -0.24}, {"member": "Mn", "r²SCAN": 0.03, "PBEsol": -0.16, "RPBE": -0.11, "optB86b-vdW": -0.17}, {"member": "Fe", "r²SCAN": 0.54, "PBEsol": 0.17, "RPBE": 0.27, "optB86b-vdW": 0.21}, {"member": "Co", "r²SCAN": 0.72, "PBEsol": 0.44, "RPBE": 0.46, "optB86b-vdW": 0.44}, {"member": "Ni", "r²SCAN": 0.74, "PBEsol": 0.67, "RPBE": 0.62, "optB86b-vdW": 0.64}, {"member": "Cu", "r²SCAN": 1.41, "PBEsol": 1.42, "RPBE": 1.35, "optB86b-vdW": 1.37}, {"member": "Zn", "r²SCAN": 1.16, "PBEsol": 1.23, "RPBE": 1.19, "optB86b-vdW": 1.18}, {"member": "Ga", "r²SCAN": 0.82, "PBEsol": 0.85, "RPBE": 0.87, "optB86b-vdW": 0.87}, {"member": "Ge", "r²SCAN": 1.47, "PBEsol": 1.3, "RPBE": 1.4, "optB86b-vdW": 1.39}, {"member": "Y", "r²SCAN": 2.11, "PBEsol": 2.11, "RPBE": 2.07, "optB86b-vdW": 1.83}, {"member": "Zr", "r²SCAN": -0.08, "PBEsol": 0.0, "RPBE": -0.05, "optB86b-vdW": -0.17}, {"member": "Nb", "r²SCAN": -0.58, "PBEsol": -0.49, "RPBE": -0.53, "optB86b-vdW": -0.58}, {"member": "Mo", "r²SCAN": -0.34, "PBEsol": -0.35, "RPBE": -0.35, "optB86b-vdW": -0.39}, {"member": "Ru", "r²SCAN": -0.03, "PBEsol": -0.04, "RPBE": -0.03, "optB86b-vdW": -0.03}, {"member": "Rh", "r²SCAN": 0.14, "PBEsol": 0.1, "RPBE": 0.13, "optB86b-vdW": 0.12}, {"member": "Pd", "r²SCAN": 1.04, "PBEsol": 0.9, "RPBE": 0.98, "optB86b-vdW": 0.92}, {"member": "Ag", "r²SCAN": 2.7, "PBEsol": 2.51, "RPBE": 2.61, "optB86b-vdW": 2.5}, {"member": "Cd", "r²SCAN": 2.62, "PBEsol": 2.58, "RPBE": 2.68, "optB86b-vdW": 2.51}, {"member": "In", "r²SCAN": 2.06, "PBEsol": 2.15, "RPBE": 2.25, "optB86b-vdW": 2.13}, {"member": "Sn", "r²SCAN": 1.89, "PBEsol": 1.93, "RPBE": 1.97, "optB86b-vdW": 1.95}, {"member": "Sb", "r²SCAN": 2.41, "PBEsol": 2.3, "RPBE": 2.41, "optB86b-vdW": 2.4}, {"member": "La", "note": "Its own record lists a doubt.", "r²SCAN": 4.86, "PBEsol": 4.55, "RPBE": 4.56, "optB86b-vdW": 4.29}, {"member": "Hf", "r²SCAN": -0.43, "PBEsol": -0.28, "RPBE": -0.28, "optB86b-vdW": -0.43}, {"member": "Ta", "r²SCAN": -0.77, "PBEsol": -0.66, "RPBE": -0.69, "optB86b-vdW": -0.74}, {"member": "W", "r²SCAN": -0.31, "PBEsol": -0.32, "RPBE": -0.32, "optB86b-vdW": -0.36}, {"member": "Re", "r²SCAN": -0.36, "PBEsol": -0.35, "RPBE": -0.33, "optB86b-vdW": -0.35}, {"member": "Ir", "r²SCAN": -0.03, "PBEsol": -0.04, "RPBE": -0.03, "optB86b-vdW": -0.03}, {"member": "Pt", "r²SCAN": 0.51, "PBEsol": 0.44, "RPBE": 0.49, "optB86b-vdW": 0.47}, {"member": "Au", "r²SCAN": 2.23, "PBEsol": 2.04, "RPBE": 2.14, "optB86b-vdW": 2.06}, {"member": "Bi", "r²SCAN": 4.39, "PBEsol": 4.17, "RPBE": 4.29, "optB86b-vdW": 4.18}], "agreement": {"margin": 0.05, "PBEsol against r²SCAN": {"on_each_member's_sign": {"agree": 34, "disagree": 1, "too_close_to_tell": 6}, "on_each_pair's_order": {"agree": 775, "disagree": 17, "too_close_to_tell": 28}, "mean_difference": -0.0317, "mean_absolute_difference_as_percent_of_the_mean_size": 8.2, "mean_absolute_difference_in_changes_between_members_as_percent_of_their_mean_size": 8.9}, "RPBE against r²SCAN": {"on_each_member's_sign": {"agree": 35, "disagree": 1, "too_close_to_tell": 5}, "on_each_pair's_order": {"agree": 781, "disagree": 15, "too_close_to_tell": 24}, "mean_difference": -0.0176, "mean_absolute_difference_as_percent_of_the_mean_size": 6.1, "mean_absolute_difference_in_changes_between_members_as_percent_of_their_mean_size": 6.8}, "optB86b-vdW against r²SCAN": {"on_each_member's_sign": {"agree": 37, "disagree": 1, "too_close_to_tell": 3}, "on_each_pair's_order": {"agree": 782, "disagree": 11, "too_close_to_tell": 27}, "mean_difference": -0.0937, "mean_absolute_difference_as_percent_of_the_mean_size": 8.2, "mean_absolute_difference_in_changes_between_members_as_percent_of_their_mean_size": 8.8}}}, {"quantity": "the migration barrier of the guest and a vacancy as a pair, along the easiest direction, in eV", "methods_and_checks": ["Calculated in the DFT code at 0 K, at r²SCAN's structures, which began from a learned potential's search. The other methods are single points. In metals, solutes' activation energies by vacancies were on average 6% off the measured ones, and their differences 74%. That misses our mark for the differences."], "members": [{"member": "Li", "r²SCAN": 2.79, "PBEsol": 2.82, "RPBE": 2.63, "optB86b-vdW": 2.65}, {"member": "Be", "r²SCAN": 2.44, "PBEsol": 2.48, "RPBE": 2.27, "optB86b-vdW": 2.3}, {"member": "Na", "r²SCAN": 3.02, "PBEsol": 3.09, "RPBE": 2.81, "optB86b-vdW": 2.93}, {"member": "Mg", "r²SCAN": 3.21, "PBEsol": 3.26, "RPBE": 2.97, "optB86b-vdW": 3.09}, {"member": "Al", "r²SCAN": 3.05, "PBEsol": 3.1, "RPBE": 2.85, "optB86b-vdW": 2.92}, {"member": "Si", "r²SCAN": 2.59, "PBEsol": 2.66, "RPBE": 2.41, "optB86b-vdW": 2.48}, {"member": "K", "r²SCAN": 3.36, "PBEsol": 3.46, "RPBE": 3.11, "optB86b-vdW": 3.23}, {"member": "Ca", "r²SCAN": 3.05, "PBEsol": 3.1, "RPBE": 2.84, "optB86b-vdW": 2.94}, {"member": "Sc", "r²SCAN": 3.14, "PBEsol": 3.18, "RPBE": 2.91, "optB86b-vdW": 3.01}, {"member": "Ti", "r²SCAN": 3.2, "PBEsol": 3.23, "RPBE": 2.96, "optB86b-vdW": 3.07}, {"member": "V", "r²SCAN": 3.09, "PBEsol": 3.14, "RPBE": 2.9, "optB86b-vdW": 2.99}, {"member": "Cr", "r²SCAN": 3.01, "PBEsol": 3.05, "RPBE": 2.82, "optB86b-vdW": 2.9}, {"member": "Mn", "r²SCAN": 3.01, "PBEsol": 2.87, "RPBE": 2.71, "optB86b-vdW": 2.73}, {"member": "Fe", "r²SCAN": 2.93, "PBEsol": 2.83, "RPBE": 2.67, "optB86b-vdW": 2.69}, {"member": "Co", "r²SCAN": 2.84, "PBEsol": 2.87, "RPBE": 2.67, "optB86b-vdW": 2.72}, {"member": "Ni", "r²SCAN": 2.82, "PBEsol": 2.86, "RPBE": 2.65, "optB86b-vdW": 2.71}, {"member": "Cu", "r²SCAN": 2.86, "PBEsol": 2.9, "RPBE": 2.71, "optB86b-vdW": 2.75}, {"member": "Zn", "r²SCAN": 3.02, "PBEsol": 3.05, "RPBE": 2.86, "optB86b-vdW": 2.91}, {"member": "Ga", "r²SCAN": 3.08, "PBEsol": 3.11, "RPBE": 2.9, "optB86b-vdW": 2.95}, {"member": "Ge", "r²SCAN": 2.96, "PBEsol": 3.0, "RPBE": 2.78, "optB86b-vdW": 2.84}, {"member": "Y", "r²SCAN": 3.1, "PBEsol": 3.14, "RPBE": 2.88, "optB86b-vdW": 2.97}, {"member": "Zr", "r²SCAN": 3.14, "PBEsol": 3.17, "RPBE": 2.91, "optB86b-vdW": 3.01}, {"member": "Nb", "r²SCAN": 3.2, "PBEsol": 3.23, "RPBE": 2.96, "optB86b-vdW": 3.06}, {"member": "Mo", "r²SCAN": 3.23, "PBEsol": 3.25, "RPBE": 2.98, "optB86b-vdW": 3.08}, {"member": "Ru", "r²SCAN": 3.22, "PBEsol": 3.26, "RPBE": 3.0, "optB86b-vdW": 3.09}, {"member": "Rh", "r²SCAN": 3.21, "PBEsol": 3.25, "RPBE": 2.98, "optB86b-vdW": 3.07}, {"member": "Pd", "r²SCAN": 3.19, "PBEsol": 3.24, "RPBE": 2.97, "optB86b-vdW": 3.06}, {"member": "Ag", "r²SCAN": 3.16, "PBEsol": 3.22, "RPBE": 2.94, "optB86b-vdW": 3.05}, {"member": "Cd", "r²SCAN": 3.22, "PBEsol": 3.27, "RPBE": 3.0, "optB86b-vdW": 3.1}, {"member": "In", "r²SCAN": 3.33, "PBEsol": 3.38, "RPBE": 3.09, "optB86b-vdW": 3.2}, {"member": "Sn", "r²SCAN": 3.44, "PBEsol": 3.47, "RPBE": 3.19, "optB86b-vdW": 3.29}, {"member": "Sb", "r²SCAN": 3.51, "PBEsol": 3.54, "RPBE": 3.25, "optB86b-vdW": 3.36}, {"member": "La", "note": "Its own record lists a doubt.", "r²SCAN": 4.19, "PBEsol": 4.12, "RPBE": 3.79, "optB86b-vdW": 3.88}, {"member": "Hf", "r²SCAN": 3.17, "PBEsol": 3.2, "RPBE": 2.94, "optB86b-vdW": 3.03}, {"member": "Ta", "r²SCAN": 3.22, "PBEsol": 3.25, "RPBE": 2.99, "optB86b-vdW": 3.08}, {"member": "W", "r²SCAN": 3.26, "PBEsol": 3.28, "RPBE": 3.01, "optB86b-vdW": 3.1}, {"member": "Re", "r²SCAN": 3.24, "PBEsol": 3.27, "RPBE": 3.01, "optB86b-vdW": 3.11}, {"member": "Os (the host's own)", "r²SCAN": 3.22, "PBEsol": 3.26, "RPBE": 2.99, "optB86b-vdW": 3.09}, {"member": "Ir", "r²SCAN": 3.25, "PBEsol": 3.29, "RPBE": 3.02, "optB86b-vdW": 3.11}, {"member": "Pt", "r²SCAN": 3.25, "PBEsol": 3.29, "RPBE": 3.02, "optB86b-vdW": 3.11}, {"member": "Au", "r²SCAN": 3.22, "PBEsol": 3.27, "RPBE": 2.99, "optB86b-vdW": 3.09}, {"member": "Bi", "r²SCAN": 3.56, "PBEsol": 3.59, "RPBE": 3.3, "optB86b-vdW": 3.4}], "agreement": {"margin": 0.05, "PBEsol against r²SCAN": {"on_each_member's_sign": {"agree": 42, "disagree": 0}, "on_each_pair's_order": {"agree": 671, "disagree": 1, "too_close_to_tell": 189}, "mean_difference": 0.031, "mean_absolute_difference_as_percent_of_the_mean_size": 1.5, "mean_absolute_difference_in_changes_between_members_as_percent_of_their_mean_size": 11.9}, "RPBE against r²SCAN": {"on_each_member's_sign": {"agree": 42, "disagree": 0}, "on_each_pair's_order": {"agree": 667, "disagree": 0, "too_close_to_tell": 194}, "mean_difference": -0.223, "mean_absolute_difference_as_percent_of_the_mean_size": 7.1, "mean_absolute_difference_in_changes_between_members_as_percent_of_their_mean_size": 16.0}, "optB86b-vdW against r²SCAN": {"on_each_member's_sign": {"agree": 42, "disagree": 0}, "on_each_pair's_order": {"agree": 672, "disagree": 1, "too_close_to_tell": 188}, "mean_difference": -0.139, "mean_absolute_difference_as_percent_of_the_mean_size": 4.4, "mean_absolute_difference_in_changes_between_members_as_percent_of_their_mean_size": 12.8}}}, {"quantity": "the activation energy with equilibrium vacancies, in eV", "methods_and_checks": ["Calculated in the DFT code at 0 K, at r²SCAN's structures, which began from a learned potential's search. The other methods are single points. In metals, solutes' activation energies by vacancies were on average 6% off the measured ones, and their differences 74%. That misses our mark for the differences."], "members": [{"member": "Li", "r²SCAN": 5.84, "PBEsol": 6.07, "RPBE": 5.5, "optB86b-vdW": 5.76}, {"member": "Be", "r²SCAN": 5.43, "PBEsol": 5.68, "RPBE": 5.09, "optB86b-vdW": 5.35}, {"member": "Na", "r²SCAN": 5.83, "PBEsol": 6.08, "RPBE": 5.41, "optB86b-vdW": 5.79}, {"member": "Mg", "r²SCAN": 6.1, "PBEsol": 6.33, "RPBE": 5.68, "optB86b-vdW": 6.03}, {"member": "Al", "r²SCAN": 5.94, "PBEsol": 6.18, "RPBE": 5.57, "optB86b-vdW": 5.86}, {"member": "Si", "r²SCAN": 5.35, "PBEsol": 5.61, "RPBE": 4.99, "optB86b-vdW": 5.29}, {"member": "K", "r²SCAN": 4.9, "PBEsol": 5.22, "RPBE": 4.59, "optB86b-vdW": 4.97}, {"member": "Ca", "r²SCAN": 5.45, "PBEsol": 5.73, "RPBE": 5.08, "optB86b-vdW": 5.45}, {"member": "Sc", "r²SCAN": 6.02, "PBEsol": 6.27, "RPBE": 5.61, "optB86b-vdW": 5.98}, {"member": "Ti", "r²SCAN": 6.38, "PBEsol": 6.63, "RPBE": 5.96, "optB86b-vdW": 6.32}, {"member": "V", "r²SCAN": 6.4, "PBEsol": 6.66, "RPBE": 6.01, "optB86b-vdW": 6.34}, {"member": "Cr", "r²SCAN": 6.3, "PBEsol": 6.57, "RPBE": 5.93, "optB86b-vdW": 6.25}, {"member": "Mn", "r²SCAN": 6.15, "PBEsol": 6.52, "RPBE": 5.82, "optB86b-vdW": 6.17}, {"member": "Fe", "r²SCAN": 6.04, "PBEsol": 6.39, "RPBE": 5.72, "optB86b-vdW": 6.04}, {"member": "Co", "r²SCAN": 5.98, "PBEsol": 6.21, "RPBE": 5.61, "optB86b-vdW": 5.89}, {"member": "Ni", "r²SCAN": 5.87, "PBEsol": 6.12, "RPBE": 5.52, "optB86b-vdW": 5.8}, {"member": "Cu", "r²SCAN": 5.8, "PBEsol": 6.04, "RPBE": 5.47, "optB86b-vdW": 5.75}, {"member": "Zn", "r²SCAN": 5.85, "PBEsol": 6.09, "RPBE": 5.52, "optB86b-vdW": 5.8}, {"member": "Ga", "r²SCAN": 5.79, "PBEsol": 6.03, "RPBE": 5.45, "optB86b-vdW": 5.73}, {"member": "Ge", "r²SCAN": 5.52, "PBEsol": 5.77, "RPBE": 5.18, "optB86b-vdW": 5.46}, {"member": "Y", "r²SCAN": 5.39, "PBEsol": 5.66, "RPBE": 5.04, "optB86b-vdW": 5.38}, {"member": "Zr", "r²SCAN": 5.91, "PBEsol": 6.17, "RPBE": 5.54, "optB86b-vdW": 5.87}, {"member": "Nb", "r²SCAN": 6.27, "PBEsol": 6.53, "RPBE": 5.88, "optB86b-vdW": 6.22}, {"member": "Mo", "r²SCAN": 6.48, "PBEsol": 6.73, "RPBE": 6.06, "optB86b-vdW": 6.41}, {"member": "Ru", "r²SCAN": 6.45, "PBEsol": 6.71, "RPBE": 6.04, "optB86b-vdW": 6.36}, {"member": "Rh", "r²SCAN": 6.3, "PBEsol": 6.55, "RPBE": 5.88, "optB86b-vdW": 6.21}, {"member": "Pd", "r²SCAN": 6.07, "PBEsol": 6.35, "RPBE": 5.67, "optB86b-vdW": 6.01}, {"member": "Ag", "r²SCAN": 5.88, "PBEsol": 6.16, "RPBE": 5.48, "optB86b-vdW": 5.83}, {"member": "Cd", "r²SCAN": 5.82, "PBEsol": 6.07, "RPBE": 5.43, "optB86b-vdW": 5.77}, {"member": "In", "r²SCAN": 5.82, "PBEsol": 6.06, "RPBE": 5.42, "optB86b-vdW": 5.76}, {"member": "Sn", "r²SCAN": 5.83, "PBEsol": 6.06, "RPBE": 5.42, "optB86b-vdW": 5.75}, {"member": "Sb", "r²SCAN": 5.78, "PBEsol": 6.01, "RPBE": 5.38, "optB86b-vdW": 5.7}, {"member": "La", "note": "Its own record lists a doubt.", "r²SCAN": 4.63, "PBEsol": 4.99, "RPBE": 4.37, "optB86b-vdW": 4.73}, {"member": "Hf", "r²SCAN": 6.04, "PBEsol": 6.28, "RPBE": 5.63, "optB86b-vdW": 5.98}, {"member": "Ta", "r²SCAN": 6.32, "PBEsol": 6.56, "RPBE": 5.91, "optB86b-vdW": 6.25}, {"member": "W", "r²SCAN": 6.5, "PBEsol": 6.74, "RPBE": 6.07, "optB86b-vdW": 6.41}, {"member": "Re", "r²SCAN": 6.53, "PBEsol": 6.78, "RPBE": 6.11, "optB86b-vdW": 6.44}, {"member": "Os (the host's own)", "r²SCAN": 6.49, "PBEsol": 6.74, "RPBE": 6.07, "optB86b-vdW": 6.39}, {"member": "Ir", "r²SCAN": 6.33, "PBEsol": 6.58, "RPBE": 5.91, "optB86b-vdW": 6.24}, {"member": "Pt", "r²SCAN": 6.09, "PBEsol": 6.36, "RPBE": 5.69, "optB86b-vdW": 6.02}, {"member": "Au", "r²SCAN": 5.84, "PBEsol": 6.12, "RPBE": 5.45, "optB86b-vdW": 5.79}, {"member": "Bi", "r²SCAN": 5.53, "PBEsol": 5.77, "RPBE": 5.13, "optB86b-vdW": 5.46}], "agreement": {"margin": 0.05, "PBEsol against r²SCAN": {"on_each_member's_sign": {"agree": 42, "disagree": 0}, "on_each_pair's_order": {"agree": 752, "disagree": 1, "too_close_to_tell": 108}, "mean_difference": 0.26, "mean_absolute_difference_as_percent_of_the_mean_size": 4.4, "mean_absolute_difference_in_changes_between_members_as_percent_of_their_mean_size": 6.8}, "RPBE against r²SCAN": {"on_each_member's_sign": {"agree": 42, "disagree": 0}, "on_each_pair's_order": {"agree": 746, "disagree": 0, "too_close_to_tell": 115}, "mean_difference": -0.38, "mean_absolute_difference_as_percent_of_the_mean_size": 6.4, "mean_absolute_difference_in_changes_between_members_as_percent_of_their_mean_size": 9.4}, "optB86b-vdW against r²SCAN": {"on_each_member's_sign": {"agree": 42, "disagree": 0}, "on_each_pair's_order": {"agree": 751, "disagree": 0, "too_close_to_tell": 110}, "mean_difference": -0.0531, "mean_absolute_difference_as_percent_of_the_mean_size": 1.0, "mean_absolute_difference_in_changes_between_members_as_percent_of_their_mean_size": 8.6}}}, {"quantity": "the binding energy of the lowest pair of the guest and a vacancy, positive where they attract, in eV", "methods_and_checks": ["Calculated in the DFT code at 0 K, at r²SCAN's structures, which began from a learned potential's search. The other methods are single points. In metals, solutes' activation energies by vacancies were on average 6% off the measured ones, and their differences 74%. That misses our mark for the differences."], "members": [{"member": "Li", "r²SCAN": 0.22, "PBEsol": 0.22, "RPBE": 0.2, "optB86b-vdW": 0.2}, {"member": "Be", "r²SCAN": 0.29, "PBEsol": 0.28, "RPBE": 0.25, "optB86b-vdW": 0.26}, {"member": "Na", "r²SCAN": 0.47, "PBEsol": 0.49, "RPBE": 0.47, "optB86b-vdW": 0.44}, {"member": "Mg", "r²SCAN": 0.39, "PBEsol": 0.41, "RPBE": 0.37, "optB86b-vdW": 0.37}, {"member": "Al", "r²SCAN": 0.38, "PBEsol": 0.4, "RPBE": 0.36, "optB86b-vdW": 0.37}, {"member": "Si", "r²SCAN": 0.52, "PBEsol": 0.52, "RPBE": 0.49, "optB86b-vdW": 0.5}, {"member": "K", "r²SCAN": 1.73, "PBEsol": 1.72, "RPBE": 1.59, "optB86b-vdW": 1.56}, {"member": "Ca", "r²SCAN": 0.87, "PBEsol": 0.86, "RPBE": 0.84, "optB86b-vdW": 0.8}, {"member": "Sc", "r²SCAN": 0.39, "PBEsol": 0.38, "RPBE": 0.37, "optB86b-vdW": 0.34}, {"member": "Ti", "r²SCAN": 0.09, "PBEsol": 0.08, "RPBE": 0.08, "optB86b-vdW": 0.05}, {"member": "V", "r²SCAN": -0.03, "PBEsol": -0.03, "RPBE": -0.03, "optB86b-vdW": -0.04}, {"member": "Cr", "r²SCAN": -0.03, "PBEsol": -0.04, "RPBE": -0.04, "optB86b-vdW": -0.05}, {"member": "Mn", "r²SCAN": 0.13, "PBEsol": -0.17, "RPBE": -0.03, "optB86b-vdW": -0.14}, {"member": "Fe", "r²SCAN": 0.16, "PBEsol": -0.07, "RPBE": 0.03, "optB86b-vdW": -0.04}, {"member": "Co", "r²SCAN": 0.13, "PBEsol": 0.14, "RPBE": 0.13, "optB86b-vdW": 0.14}, {"member": "Ni", "r²SCAN": 0.23, "PBEsol": 0.22, "RPBE": 0.21, "optB86b-vdW": 0.21}, {"member": "Cu", "r²SCAN": 0.34, "PBEsol": 0.34, "RPBE": 0.32, "optB86b-vdW": 0.32}, {"member": "Zn", "r²SCAN": 0.44, "PBEsol": 0.44, "RPBE": 0.41, "optB86b-vdW": 0.41}, {"member": "Ga", "r²SCAN": 0.56, "PBEsol": 0.56, "RPBE": 0.53, "optB86b-vdW": 0.53}, {"member": "Ge", "r²SCAN": 0.72, "PBEsol": 0.71, "RPBE": 0.67, "optB86b-vdW": 0.68}, {"member": "Y", "r²SCAN": 0.98, "PBEsol": 0.96, "RPBE": 0.92, "optB86b-vdW": 0.9}, {"member": "Zr", "r²SCAN": 0.51, "PBEsol": 0.48, "RPBE": 0.45, "optB86b-vdW": 0.44}, {"member": "Nb", "r²SCAN": 0.2, "PBEsol": 0.18, "RPBE": 0.16, "optB86b-vdW": 0.14}, {"member": "Mo", "r²SCAN": 0.02, "PBEsol": 0.0, "RPBE": -0.01, "optB86b-vdW": -0.02}, {"member": "Ru", "r²SCAN": 0.04, "PBEsol": 0.04, "RPBE": 0.04, "optB86b-vdW": 0.04}, {"member": "Rh", "r²SCAN": 0.18, "PBEsol": 0.18, "RPBE": 0.18, "optB86b-vdW": 0.17}, {"member": "Pd", "r²SCAN": 0.39, "PBEsol": 0.38, "RPBE": 0.37, "optB86b-vdW": 0.35}, {"member": "Ag", "r²SCAN": 0.56, "PBEsol": 0.55, "RPBE": 0.53, "optB86b-vdW": 0.52}, {"member": "Cd", "r²SCAN": 0.68, "PBEsol": 0.68, "RPBE": 0.65, "optB86b-vdW": 0.64}, {"member": "In", "r²SCAN": 0.78, "PBEsol": 0.79, "RPBE": 0.75, "optB86b-vdW": 0.75}, {"member": "Sn", "r²SCAN": 0.88, "PBEsol": 0.89, "RPBE": 0.84, "optB86b-vdW": 0.85}, {"member": "Sb", "r²SCAN": 1.0, "PBEsol": 1.0, "RPBE": 0.95, "optB86b-vdW": 0.97}, {"member": "La", "note": "Its own record lists a doubt.", "r²SCAN": 2.82, "PBEsol": 2.62, "RPBE": 2.5, "optB86b-vdW": 2.46}, {"member": "Hf", "r²SCAN": 0.4, "PBEsol": 0.4, "RPBE": 0.39, "optB86b-vdW": 0.36}, {"member": "Ta", "r²SCAN": 0.18, "PBEsol": 0.17, "RPBE": 0.15, "optB86b-vdW": 0.14}, {"member": "W", "r²SCAN": 0.03, "PBEsol": 0.02, "RPBE": 0.01, "optB86b-vdW": 0.0}, {"member": "Re", "r²SCAN": -0.02, "PBEsol": -0.02, "RPBE": -0.02, "optB86b-vdW": -0.03}, {"member": "Ir", "r²SCAN": 0.19, "PBEsol": 0.18, "RPBE": 0.18, "optB86b-vdW": 0.18}, {"member": "Pt", "r²SCAN": 0.43, "PBEsol": 0.41, "RPBE": 0.4, "optB86b-vdW": 0.39}, {"member": "Au", "r²SCAN": 0.65, "PBEsol": 0.63, "RPBE": 0.61, "optB86b-vdW": 0.61}, {"member": "Bi", "r²SCAN": 1.31, "PBEsol": 1.3, "RPBE": 1.24, "optB86b-vdW": 1.25}], "agreement": {"margin": 0.05, "PBEsol against r²SCAN": {"on_each_member's_sign": {"agree": 33, "disagree": 2, "too_close_to_tell": 6}, "on_each_pair's_order": {"agree": 724, "disagree": 10, "too_close_to_tell": 86}, "mean_difference": -0.0222, "mean_absolute_difference_as_percent_of_the_mean_size": 5.4, "mean_absolute_difference_in_changes_between_members_as_percent_of_their_mean_size": 8.7}, "RPBE against r²SCAN": {"on_each_member's_sign": {"agree": 33, "disagree": 0, "too_close_to_tell": 8}, "on_each_pair's_order": {"agree": 722, "disagree": 1, "too_close_to_tell": 97}, "mean_difference": -0.0415, "mean_absolute_difference_as_percent_of_the_mean_size": 8.3, "mean_absolute_difference_in_changes_between_members_as_percent_of_their_mean_size": 9.1}, "optB86b-vdW against r²SCAN": {"on_each_member's_sign": {"agree": 32, "disagree": 1, "too_close_to_tell": 8}, "on_each_pair's_order": {"agree": 717, "disagree": 8, "too_close_to_tell": 95}, "mean_difference": -0.0534, "mean_absolute_difference_as_percent_of_the_mean_size": 10.8, "mean_absolute_difference_in_changes_between_members_as_percent_of_their_mean_size": 11.4}}}]}